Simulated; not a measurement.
{"formula": "SrLaMg2Co", "space_group": "P4/mmm", "property": "altermagnetism and spin splitting", "method": {"name": "r²SCAN", "program": "dft", "known_error": "Its classing of a given order agreed with a second analysis for all 137 antiferromagnets in our tests, so it is as sure as the calculated order and structure."}, "notes": ["The remaining notes are on the crystal's structure and ground state.", "r²SCAN puts the magnetic metals Cr, Fe and Co too low in energy beside many of their compounds, so one that has been made can seem unstable, most of all where that element is among its competing phases.", "r²SCAN can give a metal moments that are too large, or that the real one lacks, and can choose the wrong order."], "values": {"is_altermagnet": false, "largest_spin_moment_within_a_sphere_μB": 0.81}, "structure": {"cell": {"a": 5.33, "c": 4.984}, "sites": [["Sr", "1a", 0, 0, 0], ["La", "1c", 0.5, 0.5, 0], ["Mg", "2e", 0, 0.5, 0.5], ["Co", "1d", 0.5, 0.5, 0.5]], "relaxed_in": "r²SCAN", "starting_structure": "a calculated one from the Alexandria database"}, "ground_state": {"method": "r²SCAN", "program": "dft", "energy_above_hull_meV_per_atom": 98, "magnetic_order": "antiferromagnetic"}, "notes_on_the_results": {"notes": ["In the calculated order, spins are opposed in all of the Co–Co pairs at 4.98 Å and in all at 5.33 Å. The real crystal's pattern can be another.", "It isn't an altermagnet, since a translation takes one spin's atoms to the other's, which makes the two spins' bands the same at every k-point. None of the orders that were searched is one."]}}